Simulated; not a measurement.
{"formula": "NH4LiSO4", "space_group": "Pna2_1", "property": "surface energy and band edges", "of": {"face": "(1 0 0)", "termination": "half a plane of H, with half a plane of N2H2 at 0.82 Å, HO at 1.13 Å, half a plane of H at 1.65 Å and Li at 2.44 Å beneath it as cut"}, "method": {"name": "r²SCAN on a slab", "program": "dft"}, "notes": ["The cut isn't flat, but goes round some atoms.", "The cut breaks 4.2 Li–O (1.90 Å) bonds per nm², besides 8.4 H···O (1.81 to 2.30 Å) hydrogen bonds, for the two new faces together.", "The slab is bare and stoichiometric. A learned potential (PET-OMat) chose its cut and starting positions, from which r²SCAN relaxed it.", "The remaining notes are on the crystal's structure and ground state.", "The gap in r²SCAN is typically 20 to 30% too narrow, by our tests."], "caution": "Some of these results are doubtful; see the notes after them.", "structure": {"cell": {"a": 8.744, "b": 9.087, "c": 5.27}, "sites": [["Li", "4a", 0.1827, 0.0876, 0], ["N", "4a", 0.0037, 0.279, 0.4853], ["H", "4a", 0.0089, 0.8229, 0.9063], ["H", "4a", 0.0305, 0.2682, 0.6732], ["H", "4a", 0.093, 0.333, 0.3957], ["H", "4a", 0.0961, 0.6615, 0.9604], ["S", "4a", 0.203, 0.919, 0.4974], ["O", "4a", 0.035, 0.9091, 0.4973], ["O", "4a", 0.2303, 0.2825, 0.8949], ["O", "4a", 0.2422, 0.4426, 0.2619], ["O", "4a", 0.2479, 0.5461, 0.8393]], "relaxed_in": "r²SCAN", "starting_structure": "a calculated one from the Materials Project", "slab": {"atoms": 88, "thickness_A": 17.5, "surface_cell": {"a": 5.27, "b": 9.09, "gamma": 90.0}}}, "values": {"surface_energy_J_per_m2": null, "ionisation_energy_eV": null, "electron_affinity_eV": null}, "ground_state": {"method": "r²SCAN", "program": "dft", "energy_above_hull_meV_per_atom": 0, "magnetic_order": "none"}, "notes_on_the_results": {"notes": ["More than 3.5 Å below the face, neighbouring atoms move 1.2 Å against each other as the slab relaxes, so it may no longer be a piece of this crystal. So its figures are unreliable, and none is given as a value."], "on_the_method": {"known_error": "None applies, since it gives no value."}}, "run_times": {"this_property": ["The learned potential PET-OMat, first guess at the structure, which DFT may not use (44 atoms): 18 s on 4 vCPUs (AMD EPYC).", "The learned potential PET-OMat, screening and relaxations of candidate slabs, 4 runs: from 4.0 min (at most 128 atoms, 1 face) to 20 min (at most 200 atoms, 9 faces) on 16 vCPUs (AMD EPYC), summing to 37 min.", "r²SCAN relaxation in a fixed cell, 6 runs (8 k-points, cell with vacuum): from 38 s (88 atoms, 7 steps) to 2.2 min (132 atoms, 9 steps) on 16 vCPUs, summing to 8.7 min.", "r²SCAN single point, 8 runs (cell with vacuum): from 9 s (88 atoms, 3 k-points) to 59 s (132 atoms, 8 k-points) on 16 vCPUs, summing to 4.0 min.", "r²SCAN single point, 3 runs (44 atoms): from 31 s to 37 s (both of those: 36 k-points) on 4 vCPUs (Intel Xeon), summing to 1.7 min.", "r²SCAN single point with band energies, 2 runs (132 atoms, cell with vacuum): 82 s (8 k-points, bands at 18 k-points) and 2.6 min (12 k-points, bands at 29 k-points) on 16 vCPUs (Intel Xeon).", "r²SCAN single point with band energies, 2 runs (44 atoms, bands at 1 k-point): 21 s (16 k-points) and 24 s (18 k-points) on 4 vCPUs (Intel Xeon).", "HSE06 single point, 3 runs: from 35 s (44 atoms, 18 k-points) to 2.3 min (88 atoms, 6 k-points, cell with vacuum) on 16 vCPUs, summing to 4.3 min.", "Together these used 16 vCPU-hours.", "These runs were for 4 cuts of its faces together."]}}